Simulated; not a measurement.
{"defect": "interstitial Ga", "place": "0.1 Å into the amorphous HfO₂ from interface 2, amorphous InGaZn₄O₇ over amorphous HfO₂", "stack": "amorphous HfO₂ on amorphous InGaZn₄O₇", "series": ["interstitial Ga in a stack of amorphous HfO₂ on amorphous InGaZn₄O₇, by its depth at interface 2, amorphous InGaZn₄O₇ over amorphous HfO₂"], "model": "The clean cell has 263 atoms and is 11.0 × 11.0 Å in the plane. It repeats 14 Å of amorphous InGaZn₄O₇ and 12 Å of amorphous HfO₂, with no vacuum. The periodic stack has 14 Å of amorphous InGaZn₄O₇ and 12 Å of amorphous HfO₂, with two abrupt interfaces and no hydrogen. Both glasses were melted and quenched together, with walls to keep their cations from mixing, on the learned potential NEP89, and then annealed on the learned potential PET-MAD, while a restraint kept the layers from polarising along the normal. This one was chosen from 10 that r²SCAN relaxed, by their energies, gaps, built-in fields and odd coordinations. r²SCAN aged it by keeping whichever of 560 local disturbances lowered it, and relaxed its atoms and its period at a fixed area. It is one model of many possible local structures.", "method": "Plane-wave PAW DFT in our DFT code, with waves that fade out about a cutoff of 510 eV and end at 561, the one k-point (¼, ¼, ¼) and 0.01 eV of Gaussian smearing. The meta-GGA r²SCAN and the screened hybrid HSE06 each relaxed all the atoms, at a fixed lattice. The learned potential PET-MAD, which knows no charge, relaxed 76 starts near this site and proposed 24 forms. Rough neutral single points, and then the relaxed states' orbitals, suggested which charges could be stable with the Fermi level between about -0.2 and 4.1 eV on HSE06's scale below. No charge past ±4 was tried, nor past ±2 in a cell that differs from the clean one only by an O atom or an added H. r²SCAN relaxed the likeliest forms, and some that were built by rule, with the charge +3, +2, +1 or 0. In each charge that it held, it also relaxed any new form among the lowest two that another learned potential found from those forms and 32 or more distortions. That search had two rounds, whose starts and forms are counted together, repeats included. The second had more and other distortions, and handed up to twice as many forms to r²SCAN. HSE06 relaxed the lowest of them and further starts, with the charge +3, +2, +1 or 0. Each charge's lowest state was then solved again, in every functional, with a free spin and a search for lower electronic states. A charge counts only if it stays at the defect. Its periodic images are removed by this study's own solution of Komsa and Pasquarello's model, with a Gaussian charge and a fitted dipole between layers of calculated permittivity, lined up at the far atoms. As a check, HSE06 relaxed each state again in a cell of twice the area, without that search. A layer's band edges are calculated apart, in the same functional on a k-mesh, and lined up by the potential at its inner atoms. They are the bulk material's, and lack a thin layer's confinement, though a monolayer's are those of the lone sheet. A crystal's have r²SCAN's shift from spin–orbit coupling, which nothing else has, and a glass's lie in the tails of its bands. No energy has vibrations or temperature.", "known_errors": "Against 10 measured levels of dangling bonds at Si and SiC under SiO₂, HSE06 was 0.58 eV off on average (28% of the gap). That failed our check, as it did no better between like cases than predicting no change. On Si its +1/0 levels were on average 0.31 eV too low (28%), and its 0/−1 levels 0.13 eV too high (12%). On SiC those of a C adatom over a second-layer C, which may not be the measured centre, were 2.01 eV too high (62%). Against 46 measured levels of main-group defects in bulk crystals, placed in the middle of such stacks' channels, HSE06 gave a value for 43, and was 0.13 eV off on average (7% of the gap). That missed our marks, but beat predicting no change between like cases. Against 24 measured levels of transition metals placed likewise, HSE06 was 0.18 eV off on average (13% of the gap). That passed our check. Against 9 measured levels in insulators, which are less surely assigned, HSE06 gave a value for 7, and was 0.54 eV off on average (8% of the insulator's calculated gap), mostly too low. That missed our marks, but beat predicting no change between like cases. Against 36 measured valence offsets at insulators, HSE06 was 0.73 eV off on average (36% of their size), mostly too low. That missed our marks, but beat predicting no change between like cases. HSE06's isotropic hyperfine couplings were a median of 22% from 9 measured ones. That missed our marks, but beat predicting no change between like cases. A 4×4 k-mesh moved r²SCAN's formation energies of seven defects by up to 0.03 eV (about 1%) in a stack on Si that is 12 Å wide, and a Si vacancy's by 0.18 eV (about 5%) in one of 11 Å. The search for forms had one round unless the method says two, and it can miss a lower one, above all in a glass. After one round, a harder search put some charge over 0.1 eV lower in r²SCAN in 18 of 70 random defects, by 0.55 eV on average (19% of those formation energies) and up to 1.3. After two, a third round did so in 8 of 50 others, by 0.47 eV on average (23% of those formation energies) and up to 1.0. A state with fewer than two unpaired electrons had our DFT code's light search for lower electronic states, and its standard one lowered none of 180 such states. In 139 defects, VASP's r²SCAN levels on the same structures differed by 0.02 eV on average (0.8% of the first layer's HSE06 gap).", "notes": ["The defect may have further levels in its own layer's wider gap, since a charge whose orbital lies in the bands of amorphous InGaZn₄O₇ can't be kept on it here.", "At a level outside the gap of amorphous InGaZn₄O₇, one of the two charges would in time give its carrier to those bands. It stays at the defect here, since this thin cell's gap is wider or its own atoms hold it."], "conventions": "Edges, levels and orbitals count from each functional's own valence edge of amorphous InGaZn₄O₇, where that layer comes nearest to the defect. A formation energy has the Fermi level there, and exchanges atoms with α-Ga. A solid element has its r²SCAN structure, a dense k-mesh, and no spin unless it's Cr, Mn, Fe, Co or Ni. A hybrid's energy for a metal is a doubtful zero, as the program often warned there of an unstable state, and its search lowered Co and Ni by 0.1 to 0.3 eV an atom. Atoms keep their numbers in the clean stack. The near atoms' places count from the defect's centre, with z across the layers. Each is at its periodic image nearest that, so a bond may cross the cell's edge. An IAO charge is an atom's charge in our DFT code's intrinsic atomic orbitals. A distortion includes any shift of whole layers against each other, which so small a cell can exaggerate.", "band_edges_eV": {"HSE06": {"amorphous InGaZn₄O₇": {"valence": 0.0, "conduction": 2.47}, "amorphous HfO₂": {"valence": -0.02, "conduction": 5.54}}, "HISS": {"amorphous InGaZn₄O₇": {"valence": 0.0, "conduction": 3.4}, "amorphous HfO₂": {"valence": -0.05, "conduction": 6.31}}, "TASK": {"amorphous InGaZn₄O₇": {"valence": 0.0, "conduction": 2.25}, "amorphous HfO₂": {"valence": -0.2, "conduction": 5.12}}, "r²SCAN": {"amorphous InGaZn₄O₇": {"valence": 0.0, "conduction": 1.32}, "amorphous HfO₂": {"valence": -0.13, "conduction": 4.32}}}, "lowest held charges as the Fermi level rises through the gap of amorphous InGaZn₄O₇": {"HSE06": ["+3"], "HISS": ["+3"], "TASK": ["+3"], "r²SCAN": ["+3"]}, "charge_transition_levels": [{"charges": "+3/+2", "eV": {"HSE06": 4.12, "HISS": 4.69, "TASK": 3.58, "r²SCAN": 3.14}, "against amorphous InGaZn₄O₇": {"over the conduction edge": ["HSE06", "HISS", "TASK", "r²SCAN"]}, "in_HSE06": {"both_charges_can_be_the_lowest": false, "mass_weighted_distortion_angstrom_root_u": 16.0, "note": "The two charges differ in their bonds, so the distortion and any relaxation energy include that rebonding, which may have a barrier.", "from the edges of amorphous InGaZn₄O₇, eV": {"over_valence": 4.12, "under_conduction": -1.65}, "from the edges of amorphous HfO₂, eV": {"over_valence": 4.14, "under_conduction": 1.42}, "at the fixed atoms of charge +2": {"vertical_level_eV": 1.15, "relaxation_energy_eV": 2.97}, "eV in a cell of twice the area": 4.07}}, {"charges": "+3/+1", "eV": {"HSE06": 3.12, "HISS": 3.7, "TASK": 2.49, "r²SCAN": 2.22}, "against amorphous InGaZn₄O₇": {"over the conduction edge": ["HSE06", "HISS", "TASK", "r²SCAN"]}, "in_HSE06": {"both_charges_can_be_the_lowest": true, "mass_weighted_distortion_angstrom_root_u": 20.1, "that without the shift of the whole amorphous InGaZn₄O₇ against the rest": 18.1, "note": "The two charges differ in their bonds, so the distortion and any relaxation energy include that rebonding, which may have a barrier.", "from the edges of amorphous InGaZn₄O₇, eV": {"over_valence": 3.12, "under_conduction": -0.64}, "from the edges of amorphous HfO₂, eV": {"over_valence": 3.13, "under_conduction": 2.42}, "eV in a cell of twice the area": 3.07}}, {"charges": "+2/+1", "eV": {"HSE06": 2.11, "HISS": 2.7, "TASK": 1.41, "r²SCAN": 1.3}, "against amorphous InGaZn₄O₇": {"in the gap": ["HSE06", "HISS", "TASK", "r²SCAN"]}, "in_HSE06": {"both_charges_can_be_the_lowest": false, "mass_weighted_distortion_angstrom_root_u": 15.4, "note": "The two charges differ in their bonds, so the distortion and any relaxation energy include that rebonding, which may have a barrier.", "from the edges of amorphous InGaZn₄O₇, eV": {"over_valence": 2.11, "under_conduction": 0.36}, "from the edges of amorphous HfO₂, eV": {"over_valence": 2.13, "under_conduction": 3.43}, "at the fixed atoms of charge +1": {"vertical_level_eV": 1.55, "relaxation_energy_eV": 0.56}, "eV in a cell of twice the area": 2.07}}], "U = E(q+1) + E(q−1) − 2E(q), in eV, by q": {"+2": {"HSE06": -2.01, "HISS": -1.99, "TASK": -2.17, "r²SCAN": -1.84}}, "charge_states": [{"charge": "+3", "formation_energy_eV": {"HSE06": -8.95, "HISS": -10.66, "r²SCAN": -6.42}, "in_HSE06": {"net_spin_moment_mu_B": 0, "atoms": [{"atom": "Ga264", "bonds_angstrom": {"O255": 1.871, "O108": 1.904, "O257": 1.919, "O242": 1.999, "O263": 2.064}, "iao_charge": 1.03}, {"atom": "Zn41", "bonds_angstrom": {"O223": 1.871, "O244": 1.9, "O73": 2.031}, "bond_angles_degrees": [96.6, 109.2, 126.6], "iao_charge": 1.5, "iao_charge_in_the_clean_stack": 1.51}, {"atom": "O257", "bonds_angstrom": {"Ga264": 1.919, "Zn45": 1.961, "In18": 2.119, "Hf183": 2.824}, "bond_angles_degrees": [85.7, 96.8, 106.1, 114.0, 119.5, 123.2], "iao_charge": -0.99, "iao_charge_in_the_clean_stack": -1.07}, {"atom": "Zn45", "bonds_angstrom": {"O198": 1.897, "O257": 1.961, "O222": 2.045, "O249": 2.151}, "bond_angles_degrees": [94.7, 95.8, 111.6, 114.3, 116.3, 120.1], "iao_charge": 1.48, "iao_charge_in_the_clean_stack": 1.5}, {"atom": "O242", "bonds_angstrom": {"Ga264": 1.999, "Hf179": 2.073, "In17": 2.237, "Hf147": 2.308}, "bond_angles_degrees": [87.9, 100.7, 101.9, 108.1, 122.7, 125.4], "iao_charge": -0.79, "iao_charge_in_the_clean_stack": -0.9}, {"atom": "Zn54", "bonds_angstrom": {"O99": 1.987, "O260": 1.993, "O69": 2.057, "O206": 2.105}, "bond_angles_degrees": [76.7, 79.6, 81.4, 121.8, 133.9, 144.3], "iao_charge": 1.53, "iao_charge_in_the_clean_stack": 1.54}, {"atom": "O255", "bonds_angstrom": {"Ga264": 1.871, "Hf151": 2.042, "Hf147": 2.282}, "bond_angles_degrees": [97.8, 105.8, 138.6], "iao_charge": -0.83, "iao_charge_in_the_clean_stack": -0.86}, {"atom": "Zn60", "bonds_angstrom": {"O208": 1.867, "O252": 1.905, "O74": 2.067}, "bond_angles_degrees": [101.4, 108.4, 148.0], "iao_charge": 1.47, "iao_charge_in_the_clean_stack": 1.48}], "new_bonds_angstrom": {"Zn45–O222": 2.04, "Zn60–O74": 2.07, "O108–Ga264": 1.9, "Hf179–O198": 2.8, "O242–Ga264": 2.0, "O255–Ga264": 1.87, "O257–Ga264": 1.92, "O263–Ga264": 2.06}, "broken_bonds_angstrom": {"Zn41–O257": 2.69, "Zn45–O242": 2.96, "Zn54–O255": 2.4, "Zn60–O222": 2.87, "Zn60–O223": 2.78}, "largest_move_of_a_host_atom_angstrom": {"within 5 Å": 1.1, "beyond": 0.59}, "included_correction_for_periodic_images_eV": 0.31, "near_atoms_angstrom": {"Ga264": [-0.03, -0.52, -0.39], "O255": [-0.28, 1.13, -1.24], "O242": [1.86, 0.13, -0.37], "O257": [-0.04, -1.78, 1.06], "O263": [-2.09, -0.55, -0.26], "O108": [0.68, -1.88, -1.52], "O249": [1.07, 0.79, 2.29], "In18": [-1.91, -1.2, 1.87], "Zn45": [1.5, -1.32, 2.18], "Hf151": [-2.15, 0.78, -1.98], "Hf147": [1.77, 1.77, -2.0], "In17": [2.59, 1.7, 1.05], "O211": [-1.5, -0.86, -2.99], "Ga2": [-0.5, 1.65, 3.0], "Hf179": [3.05, -1.31, -1.28], "O99": [1.1, 3.37, -0.74], "Hf183": [0.05, -3.77, -0.95], "Zn54": [-0.69, 3.48, -1.6], "O198": [3.21, -1.73, 1.48], "O260": [-2.57, 2.83, -1.5], "O69": [0.5, 3.14, -3.25], "O222": [0.8, -2.31, 3.83], "Zn41": [0.4, -4.14, 2.28], "O244": [1.16, -4.61, 0.6], "O252": [-2.77, -1.73, 3.8], "O223": [-1.34, -4.51, 2.86], "O206": [-1.53, 4.73, -3.06], "Zn60": [-1.77, -2.8, 5.01], "O74": [-0.91, -1.36, 6.22], "O73": [1.36, -5.15, 3.75], "O208": [-1.52, -4.47, 5.82]}}, "change of HSE06's formation energy in a cell of twice the area, eV": 0.08, "higher_forms_without_the_electronic_search": {"r²SCAN": [{"eV_higher": 0.34, "net_spin_moment_mu_B": 0, "new_bonds_angstrom": {"Zn45–O222": 1.92, "Zn60–O74": 2.08, "O242–Ga264": 1.86, "O249–Ga264": 1.97, "O255–Ga264": 1.82, "O257–Ga264": 1.88}, "broken_bonds_angstrom": {"Zn23–O249": 2.6, "Zn41–O222": 2.9, "Zn41–O257": 3.25, "Zn45–O242": 3.45, "Zn45–O249": 3.03, "Zn60–O222": 2.73, "Zn60–O223": 2.76}}]}}, {"charge": "+2", "formation_energy_eV": {"HSE06": -4.83, "HISS": -5.97, "r²SCAN": -3.28}, "in_HSE06": {"net_spin_moment_mu_B": 1, "atoms": [{"atom": "Ga264", "bonds_angstrom": {"O255": 1.826, "O242": 1.873, "O249": 1.946, "In18": 2.895}, "bond_angles_degrees": [89.7, 90.9, 92.2, 116.5, 118.4, 147.1], "iao_charge": 0.76}, {"atom": "Zn23", "bonds_angstrom": {"O107": 1.96, "O189": 1.999, "O215": 2.027, "O221": 2.105}, "bond_angles_degrees": [86.7, 87.6, 102.0, 106.2, 111.1, 160.2], "iao_charge": 1.5, "iao_charge_in_the_clean_stack": 1.51}, {"atom": "O249", "bonds_angstrom": {"Ga2": 1.89, "Ga264": 1.946, "In17": 2.197}, "bond_angles_degrees": [94.9, 110.5, 142.8], "iao_charge": -0.87, "iao_charge_in_the_clean_stack": -1.04}, {"atom": "Zn41", "bonds_angstrom": {"O223": 1.892, "O244": 1.905, "O73": 2.059, "O257": 2.151}, "bond_angles_degrees": [79.5, 96.4, 98.8, 106.4, 143.3, 143.8], "iao_charge": 1.49, "iao_charge_in_the_clean_stack": 1.51}, {"atom": "O222", "bonds_angstrom": {"Ga5": 1.894, "Zn65": 1.95, "Zn45": 1.966}, "bond_angles_degrees": [110.5, 115.8, 117.2], "iao_charge": -1.17, "iao_charge_in_the_clean_stack": -1.16}, {"atom": "Zn45", "bonds_angstrom": {"O198": 1.837, "O257": 1.938, "O222": 1.966}, "bond_angles_degrees": [97.0, 127.3, 129.6], "iao_charge": 1.45, "iao_charge_in_the_clean_stack": 1.5}, {"atom": "O242", "bonds_angstrom": {"Ga264": 1.873, "Hf179": 2.097, "In17": 2.226, "Hf147": 2.301}, "bond_angles_degrees": [89.9, 96.1, 101.3, 102.9, 126.5, 130.8], "iao_charge": -0.78, "iao_charge_in_the_clean_stack": -0.9}, {"atom": "Zn60", "bonds_angstrom": {"O252": 1.89, "O208": 1.894, "O223": 2.157}, "bond_angles_degrees": [88.9, 100.9, 156.0], "iao_charge": 1.47, "iao_charge_in_the_clean_stack": 1.48}], "new_bonds_angstrom": {"In18–Ga264": 2.89, "Zn45–O222": 1.97, "Hf171–O227": 2.74, "O242–Ga264": 1.87, "O249–Ga264": 1.95, "O255–Ga264": 1.83}, "broken_bonds_angstrom": {"Zn23–O249": 2.4, "Zn41–O222": 2.67, "Zn45–O242": 3.4, "Zn45–O249": 3.13, "Zn60–O222": 2.73}, "largest_move_of_a_host_atom_angstrom": {"within 5 Å": 1.36, "beyond": 0.59}, "hirshfeld_spins": {"Ga264": 0.33, "O257": 0.11, "In18": 0.1, "O249": 0.09}, "hyperfine_couplings_MHz": [{"atom": "Ga264", "isotope": "Ga-69", "isotropic": 2947.4, "principal_values": [2873.3, 2878.1, 3090.7]}, {"atom": "In18", "isotope": "In-115", "isotropic": 442.0, "principal_values": [416.1, 417.4, 492.6]}, {"atom": "O257", "isotope": "O-17", "isotropic": -106.2, "principal_values": [-144.6, -87.4, -86.6]}, {"atom": "O249", "isotope": "O-17", "isotropic": -92.6, "principal_values": [-122.3, -78.1, -77.5]}], "localised_orbitals": [{"eV": 1.56, "spin": "up", "filling": 1.0, "share_on_the_near_atoms": 0.85, "largest_shares": {"Ga264": 0.31, "O257": 0.12, "O249": 0.1, "In18": 0.08}}], "included_correction_for_periodic_images_eV": 0.17, "near_atoms_angstrom": {"Ga264": [0.27, 0.25, 0.25], "O255": [-0.31, 1.28, -1.15], "O242": [2.02, 0.29, -0.42], "O249": [0.88, 1.15, 1.86], "O263": [-2.45, -0.35, -0.17], "O108": [0.91, -1.95, -1.58], "In18": [-1.75, -1.23, 1.7], "O257": [-0.1, -2.54, 1.09], "Hf151": [-2.15, 0.78, -1.89], "Zn45": [1.43, -1.92, 2.1], "O211": [-1.49, -0.82, -2.92], "Hf147": [1.91, 1.87, -2.08], "Ga2": [-0.59, 1.73, 2.89], "In17": [2.79, 1.83, 1.0], "Hf179": [3.02, -1.27, -1.41], "O99": [1.22, 3.36, -0.73], "Hf183": [0.09, -3.66, -0.82], "O198": [3.17, -1.78, 1.52], "O222": [0.74, -2.37, 3.89], "Zn23": [2.15, 1.21, 3.91], "O215": [0.22, 1.19, 4.54], "O189": [3.73, 1.11, 2.69], "Zn41": [0.21, -4.36, 2.19], "O252": [-2.73, -1.73, 3.67], "O244": [1.21, -4.73, 0.61], "Zn65": [0.35, -0.75, 4.9], "O223": [-1.5, -4.52, 2.98], "Zn60": [-1.8, -3.1, 4.58], "O221": [2.51, -0.38, 5.24], "O107": [2.91, 2.89, 4.58], "Ga5": [1.63, -3.74, 4.84], "O73": [1.26, -5.2, 3.76], "O208": [-1.57, -4.51, 5.82]}}, "change of HSE06's formation energy in a cell of twice the area, eV": 0.02, "higher_forms_without_the_electronic_search": {"r²SCAN": [{"eV_higher": 1.18, "net_spin_moment_mu_B": 1, "new_bonds_angstrom": {"O133–Ga264": 2.19, "Hf183–Ga264": 2.64, "O211–Ga264": 1.93, "O214–Ga264": 1.97, "O263–Ga264": 1.89}, "broken_bonds_angstrom": {"O119–Hf171": 3.04}}]}}, {"charge": "+1", "formation_energy_eV": {"HSE06": -2.72, "HISS": -3.27, "r²SCAN": -1.99}, "in_HSE06": {"net_spin_moment_mu_B": 0, "atoms": [{"atom": "Ga264", "bonds_angstrom": {"O255": 1.882, "O257": 1.925, "O249": 1.938, "O242": 1.974, "O263": 2.073}, "iao_charge": 1.0}, {"atom": "In18", "bonds_angstrom": {"O197": 2.106, "O126": 2.221, "O252": 2.271, "O263": 2.457, "Zn65": 2.663}, "iao_charge": 0.43, "iao_charge_in_the_clean_stack": 1.07}, {"atom": "O257", "bonds_angstrom": {"Ga264": 1.925, "Zn45": 1.97, "Hf183": 2.157}, "bond_angles_degrees": [100.9, 120.5, 125.4], "iao_charge": -0.96, "iao_charge_in_the_clean_stack": -1.07}, {"atom": "Zn23", "bonds_angstrom": {"O215": 1.967, "O189": 1.985, "O107": 1.986, "O221": 2.013}, "bond_angles_degrees": [85.9, 98.0, 105.2, 105.5, 111.5, 148.2], "iao_charge": 1.5, "iao_charge_in_the_clean_stack": 1.51}, {"atom": "O249", "bonds_angstrom": {"Ga2": 1.886, "Ga264": 1.938, "In17": 2.157}, "bond_angles_degrees": [102.1, 124.6, 128.4], "iao_charge": -0.84, "iao_charge_in_the_clean_stack": -1.04}, {"atom": "Zn41", "bonds_angstrom": {"O244": 1.913, "O223": 1.918, "O73": 2.032, "O222": 2.133}, "bond_angles_degrees": [82.1, 98.2, 99.9, 113.6, 121.3, 129.8], "iao_charge": 1.49, "iao_charge_in_the_clean_stack": 1.51}, {"atom": "Zn45", "bonds_angstrom": {"O198": 1.878, "O222": 1.956, "O257": 1.97}, "bond_angles_degrees": [112.1, 116.8, 122.2], "iao_charge": 1.44, "iao_charge_in_the_clean_stack": 1.5}, {"atom": "O242", "bonds_angstrom": {"Ga264": 1.974, "Hf179": 2.07, "Hf147": 2.251, "In17": 2.308}, "bond_angles_degrees": [84.5, 95.9, 102.5, 104.1, 128.2, 130.4], "iao_charge": -0.79, "iao_charge_in_the_clean_stack": -0.9}], "new_bonds_angstrom": {"In18–Zn65": 2.66, "Zn45–O222": 1.96, "Hf179–O198": 2.78, "O242–Ga264": 1.97, "O249–Ga264": 1.94, "O255–Ga264": 1.88, "O257–Ga264": 1.93, "O263–Ga264": 2.07}, "broken_bonds_angstrom": {"In18–O257": 2.57, "Zn23–O249": 2.91, "Zn41–O257": 3.08, "Zn45–O242": 3.2, "Zn45–O249": 2.99, "Zn60–O222": 3.23, "Zn65–O221": 2.96}, "largest_move_of_a_host_atom_angstrom": {"within 5 Å": 1.17, "beyond": 0.62}, "localised_orbitals": [{"eV": 1.8, "spin": "both", "filling": 1.0, "share_on_the_near_atoms": 0.37, "largest_shares": {"In18": 0.21, "Zn65": 0.18, "O126": 0.07, "O222": 0.07}}], "included_correction_for_periodic_images_eV": 0.05, "near_atoms_angstrom": {"Ga264": [0.0, 0.0, 0.0], "O255": [-0.21, 1.3, -1.34], "O257": [0.1, -1.85, 0.51], "O249": [0.48, 1.05, 1.56], "O242": [1.9, 0.17, -0.51], "O263": [-2.06, -0.21, -0.1], "In18": [-1.73, -1.13, 2.16], "Hf151": [-2.11, 0.86, -1.94], "Zn45": [1.41, -1.76, 1.98], "O108": [1.15, -2.13, -1.93], "In17": [2.39, 1.87, 0.97], "Hf147": [1.9, 1.82, -2.05], "O211": [-1.46, -0.78, -2.93], "Ga2": [-0.74, 1.72, 2.82], "Hf183": [0.1, -3.53, -0.85], "Hf179": [3.12, -1.25, -1.38], "O99": [1.24, 3.4, -0.73], "O126": [-2.4, 0.93, 2.66], "O198": [3.18, -1.74, 1.35], "O197": [-2.9, -2.54, 1.11], "Zn65": [-0.22, -0.89, 4.33], "O189": [3.49, 1.14, 2.62], "O215": [0.15, 1.23, 4.42], "O222": [0.91, -2.63, 3.66], "Zn23": [2.07, 1.12, 4.0], "O244": [1.14, -4.52, 0.69], "Zn41": [0.34, -4.26, 2.42], "O252": [-3.05, -1.85, 3.86], "O223": [-1.48, -4.49, 2.98], "O221": [2.55, -0.38, 5.25], "O107": [2.83, 2.85, 4.61], "O73": [1.24, -5.33, 3.89]}}, "change of HSE06's formation energy in a cell of twice the area, eV": -0.02, "higher_forms_without_the_electronic_search": {"HSE06": [{"eV_higher": 0.09, "net_spin_moment_mu_B": 0, "new_bonds_angstrom": {"In18–Ga264": 2.7, "Zn45–O222": 2.04, "Zn45–Ga264": 2.78, "Hf155–O202": 2.8, "O242–Ga264": 1.9, "O249–Ga264": 1.99, "O255–Ga264": 1.87}, "broken_bonds_angstrom": {"Zn41–O222": 2.77, "Zn45–O242": 3.29, "Zn45–O249": 3.22, "Zn60–O222": 2.56}}], "r²SCAN": [{"eV_higher": 0.08, "net_spin_moment_mu_B": 0, "new_bonds_angstrom": {"In18–Ga264": 2.7, "Zn45–O222": 2.04, "Zn45–Ga264": 2.76, "Hf155–O202": 2.79, "O242–Ga264": 1.91, "O249–Ga264": 2.0, "O255–Ga264": 1.88}, "broken_bonds_angstrom": {"Ga3–O67": 2.65, "Zn41–O222": 2.75, "Zn45–O242": 3.29, "Zn45–O249": 3.21, "Zn54–O255": 2.41, "Zn60–O222": 2.5}}, {"eV_higher": 0.15, "net_spin_moment_mu_B": 0, "new_bonds_angstrom": {"In18–Ga264": 2.66, "Zn45–O222": 2.03, "Zn45–Ga264": 2.84, "O108–Ga264": 2.02, "Hf155–O202": 2.59, "O242–Ga264": 1.92, "O255–Ga264": 1.88}, "broken_bonds_angstrom": {"Zn41–O222": 2.83, "Zn45–O242": 3.26, "Zn45–O249": 2.67, "Zn54–O255": 2.56, "Hf155–O186": 2.89}}, {"eV_higher": 1.84, "net_spin_moment_mu_B": 0, "new_bonds_angstrom": {"O133–Hf144": 2.59, "Hf183–Ga264": 2.57, "O211–Ga264": 2.02, "O214–Ga264": 2.11, "O263–Ga264": 1.92}, "broken_bonds_angstrom": {"Zn60–O223": 2.55}}]}}], "charges_tried_and_not_held": {"HSE06": {"0": "an electron lay in the stack's own empty states, wholly or in part"}, "r²SCAN": {"0": "an electron lay in the stack's own empty states, wholly or in part"}}, "agreement_of_the_functionals": {"formation_energies_of_one_sign": "3 of 3"}, "run_times": ["r²SCAN relaxation in our DFT code, 14 runs (263 to 264 atoms): 108 to 840 s each on 16 vCPUs (AMD EPYC, Intel Xeon, Intel Xeon 6975P-C).", "search of the defect's forms with the learned potential PET-MAD, 2 runs (264 atoms): 468 to 662 s each on 16 vCPUs (AMD EPYC).", "r²SCAN single point with a search for lower states in our DFT code, 4 runs (263 to 264 atoms): 173 to 251 s each on 32 vCPUs (AMD EPYC).", "r²SCAN rough single points on the proposed forms in our DFT code, 3 runs (264 atoms): 260 to 308 s each on 16 vCPUs (AMD EPYC, AMD EPYC 9755).", "relaxations with a learned potential, and not DFT, 6 runs (264 atoms): 7 to 13 s each on one shared H100.", "r²SCAN relaxation in our DFT code, 12 runs (263 to 264 atoms): 16 to 34 s each on one H100.", "r²SCAN single point with a search for lower states in our DFT code (264 atoms): 18 s on one H100.", "HSE06 relaxation in our DFT code, 2 runs (263 to 526 atoms): 42 to 44 s each on one H200.", "HSE06 single point with a search for lower states in our DFT code (263 atoms): 1,211 s on 32 vCPUs (AMD EPYC).", "HSE06 relaxation in our DFT code, 9 runs (264 to 527 atoms): 26 to 160 s each on one H100.", "HSE06 single point with a search for lower states in our DFT code, 5 runs (264 atoms): 65 to 95 s each on one H100.", "HISS single point with a search for lower states in our DFT code, 3 runs (264 atoms): 90 to 115 s each on one H100.", "HISS single point with a search for lower states in our DFT code (263 atoms): 1,617 s on 32 vCPUs (AMD EPYC).", "TASK single point with a search for lower states in our DFT code, 3 runs (264 atoms): 20 to 22 s each on one H100.", "TASK single point with a search for lower states in our DFT code (263 atoms): 174 s on 32 vCPUs (AMD EPYC)."]}